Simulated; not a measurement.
{"formula": "Ag2HgIrF8", "space_group": "P2/m", "property": "magnetic ground state among collinear orders", "method": {"name": "r²SCAN", "program": "The DFT code, and the DFT code for spin–orbit coupling, in r²SCAN's locally collinear form", "known_error": "On insulators without a U in our tests, it told rightly whether a magnet has a net moment or is an antiferromagnet in 124 of 135, missed measured ordered moments by 0.4 μB on average, and gave an order to 9 of 22 that really have none. Its competing phases and elements may have used any of our builds. Put on one zero, their energies agreed within 0.13 meV per atom in nine of ten, but about one magnetic run in fifty ended in another state."}, "notes": ["The moments are spins alone, and a site's is that within a sphere whose radius is about 0.4 of its atom's shortest bond. That holds only a third to three quarters of a 4d or 5d ion's spin.", "A label such as F2 counts that element's sites, in the structure's order.", "The values with spin–orbit coupling rest on a further run, with no atom moved and the spins started along c. All the others leave it out.", "The ground state's two gaps alone don't show whether spin–orbit coupling has inverted the bands.", "The magnetic orders were compared without spin–orbit coupling, which is strong on Ir, and can change which is lowest."], "caution": "Some of these results are doubtful; see the notes after them.", "values": {"magnetic_order": "antiferromagnetic", "kind_of_order_is_decided_in_this_method": true, "net_moment_μB_per_formula_unit": 0.0, "site_moments_μB": {"Ir": [0.45, -0.45], "F2": [0.06, -0.06]}, "with_spin_orbit": {"sizes_of_spin_moments_μB": {"Ir": 0.03}}, "without_it_on_the_same_k_points": {"sizes_of_spin_moments_μB": {"Ir": 0.46}}, "list_of_orders": [{"order": "the ground state's order (spins opposed in all of the Ir–Ir pairs at 4.64 Å, none at 5.38 Å and all at 7.40 Å)", "energy_meV_per_magnetic_atom": -5.9}, {"order": "spins opposed in all of the Ir–Ir pairs at 4.64 Å, none at 5.38 Å and none at 7.40 Å", "energy_meV_per_magnetic_atom": -5.5}, {"order": "spins opposed in none of the Ir–Ir pairs at 4.64 Å, all at 5.38 Å and all at 7.40 Å", "energy_meV_per_magnetic_atom": -3.6}, {"order": "spins opposed in none of the Ir–Ir pairs at 4.64 Å, all at 5.38 Å and none at 7.40 Å", "energy_meV_per_magnetic_atom": -3.1}, {"order": "parallel spins", "energy_meV_per_magnetic_atom": 0}]}, "structure": {"cell": {"a": 4.664, "b": 7.41, "c": 5.331, "beta": 94.24}, "sites": [["Ag", "2i", 0, 0.2574, 0], ["Hg", "1g", 0.5, 0, 0.5], ["Ir", "1h", 0.5, 0.5, 0.5], ["F", "2m", 0.1406, 0, 0.2514], ["F", "2n", 0.1502, 0.5, 0.2823], ["F", "4o", 0.3771, 0.3014, 0.7115]], "relaxed_in": "r²SCAN", "starting_structure": "a calculated one from the Alexandria database"}, "ground_state": {"method": "r²SCAN", "program": "The DFT code, and the DFT code for spin–orbit coupling, in r²SCAN's locally collinear form", "energy_above_hull_meV_per_atom": 12}, "notes_on_the_results": {"notes": ["By their coarse meshes of k-points, the list's energies can be several meV off.", "Spins are opposed in all of the Ir–Ir pairs at 4.66 Å and in none at 5.33 Å. The spins form alternating (110) layers, 3.9 Å apart.", "This is the lowest state found from 18 collinear starts. The list's distances and energies, per Ir, are from rougher runs with fewer k-points, on the structure relaxed from parallel spins. With the two compared states relaxed and with the full k-points, this state lies 6.6 meV per Ir below parallel spins. The list leaves out further states, from −2.3 up. In the list, the state at 0 is a metal.", "Without a U, the gap in r²SCAN of a compound with moments on an open d shell can be several times too narrow.", "The two runs' gaps are 0.49 eV with the coupling and 0.34 eV without it. The gap with the coupling is given as it stands, so its difference from the ground state's own gap includes the change of PAW data. The spins' common axis was held where it started, and another may be lower in energy.", "With spin–orbit coupling, Ir's spin density can point many ways within each atom, and r²SCAN has no unique form for that. The run with it takes the locally collinear form, which follows the spin's direction at each point. The gap and Ir's spin can depend strongly on that choice, and on the code. The projected form, which is the DFT code's default and takes only the spin along one axis, tends to give narrower gaps, and the multicollinear form wider ones. None is known to be the most accurate.", "The integral of the spin density's size, whatever its direction, is 1.02 μB per formula unit with the coupling and 1.01 without it."]}}